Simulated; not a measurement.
{"formula": "TiMnFeSi", "space_group": "F-43m", "property": "Bader charges", "method": {"name": "r²SCAN, with Bader's analysis of the density", "program": "our DFT code", "known_error": "In our tests on over 100 crystals, our DFT code's and VASP's mean charges of an element differed by 0.01 e in the median, and by about 0.3 e at most, in perchlorates, where our DFT code's match a calculation with all the electrons."}, "notes": ["A Bader charge is not an oxidation state: in a salt it's usually smaller, and in an alloy it also counts how the atoms share the space.", "Our own script averages the atoms' charges, and gives any maximum of the density on a bond between two like atoms of a non-metal or metalloid to those atoms.", "Electrons between the atoms, as in an electride, count as an atom's unless the density has a maximum there.", "The remaining notes are on the crystal's structure and ground state.", "r²SCAN puts the magnetic metals Cr, Fe and Co too low in energy beside many of their compounds, so one that has been made can seem unstable, most of all where that element is among its competing phases.", "r²SCAN can give a metal moments that are too large, or that the real one lacks, and can choose the wrong order."], "structure": {"cell": {"a": 5.693}, "sites": [["Ti", "4a", 0, 0, 0], ["Mn", "4c", 0.25, 0.25, 0.25], ["Fe", "4d", 0.75, 0.75, 0.75], ["Si", "4b", 0.5, 0.5, 0.5]], "relaxed_in": "r²SCAN", "starting_structure": "a calculated one from the Open Quantum Materials Database"}, "values": {"mean_charges_e": {"Ti": 1.27, "Mn": -0.25, "Fe": -0.6, "Si": -0.42}, "mean_basin_volumes_Å3": {"Ti": 8.7, "Mn": 11.7, "Fe": 12.4, "Si": 13.4}}, "ground_state": {"method": "r²SCAN", "program": "our DFT code", "energy_above_hull_meV_per_atom": 101, "magnetic_order": "ferromagnetic"}, "run_times": {"this_property": ["Our DFT code, r²SCAN single point with Bader charges (4 atoms, 17×17×17 k-mesh, spin-polarised): 66 s on 4 vCPUs (Intel Xeon)."]}}